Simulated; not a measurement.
{"formula": "MgAl2TeS6", "space_group": "C2/c", "property": "effective masses", "method": {"name": "r²SCAN without spin–orbit coupling or phonons, as the bare bands' conductivity masses, averaged over each edge's carriers at 300 K", "program": "The DFT code and BoltzTraP2 26.3.1", "known_error": "In our tests against HSE06 with spin–orbit coupling, r²SCAN's mean masses were 8% off for the electrons of 12 semiconductors and 13% off for the holes of nine, which were mostly too light."}, "notes": ["A carrier's mass is the harmonic mean over directions.", "The distance to the next band is the least at one k-point, among the states within 0.1 eV of the edge.", "Spin–orbit coupling on its heavy atoms can change the masses markedly.", "Coordinates of k are in the reciprocal axes of the conventional cell.", "The remaining notes are on the crystal's structure and ground state.", "The gap in r²SCAN is typically 20 to 30% too narrow, by our tests."], "structure": {"cell": {"a": 12.347, "b": 10.736, "c": 6.716, "beta": 103.91}, "sites": [["Mg", "4e", 0, 0.097, 0.25], ["Al", "8f", 0.1971, 0.4074, 0.248], ["Te", "4e", 0, 0.7339, 0.25], ["S", "8f", 0.1082, 0.0951, 0.6358], ["S", "8f", 0.1354, 0.2234, 0.112], ["S", "8f", 0.1393, 0.4331, 0.5367]], "relaxed_in": "r²SCAN", "starting_structure": "a calculated one from the Alexandria database"}, "values": {"electron_mass_mₑ": 1.1, "electron_masses_by_direction_mₑ": {"at 4° from [10−1]": 0.52, "along b": 1.8, "at 29° from the normal to the ab plane": 3.5}, "electron_density_of_states_mass_mₑ": 2.5, "effective_density_of_conduction_states_at_300_K_per_cm3": 1e+20, "conduction_bottom_at": "near k = (0.49, 0.03, 0.41)", "distance_to_the_next_conduction_band_eV": 0.05, "hole_mass_mₑ": 1.4, "hole_masses_by_direction_mₑ": {"at 11° from [101]": 0.75, "along b": 2.6, "at 23° from [10−1]": 2.7}, "hole_density_of_states_mass_mₑ": 2.9, "effective_density_of_valence_states_at_300_K_per_cm3": 1.2e+20, "valence_top_at": "near k = (1.01, 0, −0.35)", "distance_to_the_next_valence_band_eV": 0.0}, "ground_state": {"method": "r²SCAN", "program": "dft", "energy_above_hull_meV_per_atom": 74, "magnetic_order": "none"}, "run_times": {"this_property": ["r²SCAN single point with band energies, 6 runs (20 atoms, 30 k-points): from 11 s (bands at 44 k-points) to 45 s (bands at 320 k-points) on 16 vCPUs (AMD EPYC), summing to 2.7 min.", "r²SCAN single point with band energies (20 atoms, 30 k-points, bands at 2 k-points): 9 s on 4 vCPUs (AMD EPYC).", "BoltzTraP2, band interpolation and Boltzmann transport (20 atoms, 6 bands, 665 irreducible k-points): 41 s on 4 vCPUs (AMD EPYC).", "Together these used 46 vCPU-minutes."]}}